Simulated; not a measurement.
{"film": "amorphous InGaZnO₄ (cooled at 270 K/ps)", "defect": "an oxygen vacancy", "method": "Plane-wave PAW DFT in VASP 6.6.1, with the potentials In_d, Ga_d_GW, Zn, O and H, at 450 eV, in a periodic amorphous cell of about 72 metal atoms, made self-consistent at the one k-point (¼, ¼, ¼). Each run begins with a rough one in PBEsol, which in a charged cell gives a BRMIX warning, as it starts from neutral atoms. Every run is a single point at a structure that r²SCAN relaxed in our DFT code, in a cell that a learned potential had quenched. A defect's structure is a minimum from a search about one site. It needn't be the lowest there, nor its charge the stable one. The cell has one defect for about 100 O, and a uniform background cancels any charge. Its O are matched to the perfect film's by the least movement, which also names any vacant site, and a distance from the defect is from the nearest of that site and its H. r²SCAN and LAK are meta-GGAs, and HSE06 is a screened hybrid. A hyperfine coupling, as ESR or ENDOR sees it, is between the cell's one unpaired electron and a nucleus, with the atoms at rest, scalar relativity and no spin–orbit coupling. It has an isotropic (Fermi contact) part and a dipolar one, and its principal values include both. The core's polarisation is included for O, and left out for the metals. The nuclear g-factors are 5.586 for ¹H, −0.758 for ¹⁷O, 1.231 for ¹¹⁵In, 1.344 for ⁶⁹Ga and 0.350 for ⁶⁷Zn, from PySCF's table. An atom's spin is that within its own sphere, so the atoms' spins add up to less than one, and H's small sphere holds only about 37% of a neutral H atom's. The spread is the share of the atoms over which the spin lies, by the participation ratio of their spins' sizes. The pattern's standard deviation is that in field of all the ESR lines together, resolved splittings included, from the couplings of all the cell's In, Ga and H, taken as those isotopes, over all directions, at a g of 2 and in a much greater field. It isn't one line's width, and where one nucleus gives most of it, ESR may see separate lines. In, Ga and Zn count as bonded to O within 2.65, 2.35 and 2.5 Å, and to H within 2.45, 2.2 and 2.25, and H to O within 1.3.", "film's_making": "The film is modelled by 8 cubic, periodic and stoichiometric cells of 168 atoms, with no surface and no hydrogen of their own. A learned potential cooled each from a melt, at 270 K/ps from 1,900 to 700 K, at no pressure. r²SCAN relaxed the cells to zero pressure, though a cube keeps a shear stress of about 1 GPa, and aged them: it put a vacancy (neutral, and +2) or a proton at each O, or a hydride beside each metal atom, relaxed, undid that and relaxed again, and kept any form that was over 0.04 eV lower with no O–O or metal–metal bond. A wider search can still find lower ones. A sputtered or ALD film isn't made so, and its structure may differ.", "known_errors": "Such a form is almost never the stable one, and many sites have none. Of about 2,100, 99% lay over the mean of the two neighbouring charges in HSE06, and a neutral H atom by 1.7 to 3.2 eV. In eight small radicals in r²SCAN, each element's largest principal values were on average within 3% of those of PySCF with all electrons. In another, whose spin lies in a p orbital of O, r²SCAN's isotropic part there was 50% too large, and HSE06's 4%. At a Zn with spin in its d shell, the core's term that is left out can exceed the isotropic coupling. In six defects' cells in r²SCAN, four k-points moved the largest isotropic coupling by at most 3%, though in three the gap closed, so a larger cell, which wasn't tried, might not hold the electron so. LAK's and HSE06's values are at r²SCAN's structure, and would differ at their own. No second code has repeated a film.", "lab_check": "Against the largest principal values at ten nuclei, of interstitial Zn in ZnSe, H in CaF₂, muonium in MgO and the radicals ZnH, GaO and InO, HSE06's median miss was 5%, with eight within 30%, which passes our bars of 15% and three quarters. r²SCAN's was 5%, and LAK's 6%. But the only Ga and In among them, in GaO and InO, were 46 and 68% too small in HSE06, 30 and 44% in r²SCAN, and 10 and 12% in LAK. We found no measured coupling of a vacancy, or in a film.", "series": "Hyperfine couplings: oxygen vacancies in amorphous InGaZnO₄ (cooled at 270 K/ps)", "cell": {"name": "cell 6, site 136", "atoms_with_no_defect": "In24 Ga24 Zn24 O96", "side_Å": 12.91, "film's_density_g/cm³": 5.75}, "charge": "+1", "metals_about_the_vacant_site_in_the_perfect_film": "InGa2", "atoms_within_4_Å_of_the_defect_or_described_below,_by_their_numbers_in_this_cell,_xyz_in_Å": "the vacant site: 0.00 0.00 0.00; Ga 40: -0.29 0.60 1.37; Ga 44: 0.51 0.87 -1.33; O 84: -1.90 -0.40 1.20; O 116: -0.76 -0.45 -2.18; In 10: -1.72 -1.51 -0.64; O 86: 1.21 2.19 -0.01; O 75: -0.20 -2.59 0.31; O 120: 0.39 -0.40 2.71; O 117: 1.84 0.24 -2.33; O 125: -0.60 2.20 -2.07; O 137: -0.58 2.20 2.18; In 5: 0.94 -2.38 2.22; O 114: -3.32 -0.07 -1.05; O 87: 2.82 -1.78 1.31; In 22: -2.49 1.35 -2.34; Zn 70: -1.95 -1.87 2.59; Zn 61: -3.63 0.51 0.89; Ga 33: -0.16 -1.48 -3.65; Zn 67: 1.19 -3.73 -0.52; In 14: 0.16 3.81 1.06; Ga 37: 2.80 2.85 -0.66", "about_this_form": ["The perfect film here is a lower form of the cell, to which the search for this defect led."], "electrons": "one more than O²⁻, OH⁻, H⁻ and H₂ need", "spin's_spread": {"r²SCAN": 0.051, "LAK": 0.051, "HSE06": 0.046}, "atom_with_the_most_spin_in_its_sphere": {"r²SCAN": "Ga 40", "LAK": "Ga 40", "HSE06": "Ga 40"}, "nuclei,_which_are_any_H_and_the_atoms_with_the_most_spin_or_contact_density": [{"nucleus": "⁶⁹Ga of atom 40", "neighbours": "O at 1.80, 1.81 and 1.90 Å; nearest metal Ga at 2.83 Å", "from_the_defect_Å": 1.53, "in_the_perfect_film": "O at 1.80, 1.81, 1.82 and 1.89 Å; nearest metal In at 3.08 Å", "moved_from_there_Å": 0.45, "spin_in_s,_p_and_d": {"r²SCAN": "0.065 0.087 0.008", "LAK": "0.066 0.086 0.007", "HSE06": "0.069 0.090 0.010"}, "isotropic_coupling_MHz": {"r²SCAN": 1240, "LAK": 1266, "HSE06": 1282}, "principal_values_MHz": {"r²SCAN": [1181, 1186, 1355], "LAK": [1202, 1207, 1388], "HSE06": [1220, 1225, 1402]}}, {"nucleus": "⁶⁹Ga of atom 44", "neighbours": "O at 1.78, 1.89, 2.00 and 2.02 Å; nearest metal Ga at 2.83 Å", "from_the_defect_Å": 1.67, "in_the_perfect_film": "O at 1.78, 1.79, 1.88 and 1.94 Å; nearest metal Ga at 2.95 Å", "moved_from_there_Å": 0.24, "spin_in_s,_p_and_d": {"r²SCAN": "0.038 0.051 0.014", "LAK": "0.038 0.050 0.013", "HSE06": "0.040 0.054 0.015"}, "isotropic_coupling_MHz": {"r²SCAN": 728, "LAK": 715, "HSE06": 749}, "principal_values_MHz": {"r²SCAN": [689, 691, 804], "LAK": [673, 675, 797], "HSE06": [708, 710, 828]}}, {"nucleus": "¹⁷O of atom 86", "neighbours_(and_how_many_O_each_metal_has)": "Ga at 1.84 Å (4 O), Ga at 2.00 Å (4 O), In at 2.21 Å (5 O)", "from_the_defect_Å": 2.5, "in_the_perfect_film": "Ga at 1.80 Å (4 O), Ga at 1.94 Å (4 O), In at 2.11 Å (5 O)", "moved_from_there_Å": 0.24, "spin_in_s,_p_and_d": {"r²SCAN": "0.015 0.081 0.000", "LAK": "0.015 0.085 0.000", "HSE06": "0.015 0.079 0.000"}, "isotropic_coupling_MHz": {"r²SCAN": -132, "LAK": -135, "HSE06": -135}, "principal_values_MHz": {"r²SCAN": [-116, -117, -164], "LAK": [-120, -120, -166], "HSE06": [-118, -119, -166]}}, {"nucleus": "¹⁷O of atom 84", "neighbours_(and_how_many_O_each_metal_has)": "Ga at 1.90 Å (3 O), Zn at 1.98 Å (4 O), Zn at 2.02 Å (4 O), In at 2.15 Å (5 O)", "from_the_defect_Å": 2.28, "in_the_perfect_film": "Ga at 1.89 Å (4 O), Zn at 1.95 Å (4 O), Zn at 1.97 Å (4 O), In at 2.26 Å (6 O)", "moved_from_there_Å": 0.38, "spin_in_s,_p_and_d": {"r²SCAN": "0.006 0.068 0.000", "LAK": "0.006 0.070 0.000", "HSE06": "0.007 0.066 0.000"}, "isotropic_coupling_MHz": {"r²SCAN": -53.0, "LAK": -55.9, "HSE06": -54.1}, "principal_values_MHz": {"r²SCAN": [-39.3, -39.5, -80.2], "LAK": [-42.7, -42.9, -82.0], "HSE06": [-40.4, -40.8, -81.1]}}, {"nucleus": "⁶⁹Ga of atom 37", "neighbours": "O at 1.84, 1.85, 1.86 and 1.93 Å; nearest metal Zn at 2.92 Å", "from_the_defect_Å": 4.05, "in_the_perfect_film": "O at 1.80, 1.85, 1.86 and 1.92 Å; nearest metal Zn at 2.88 Å", "moved_from_there_Å": 0.19, "spin_in_s,_p_and_d": {"r²SCAN": "0.005 0.006 0.002", "LAK": "0.005 0.006 0.002", "HSE06": "0.005 0.006 0.002"}, "isotropic_coupling_MHz": {"r²SCAN": 104, "LAK": 97, "HSE06": 93}, "principal_values_MHz": {"r²SCAN": [98, 99, 113], "LAK": [92, 92, 107], "HSE06": [88, 88, 102]}}, {"nucleus": "¹¹⁵In of atom 22", "neighbours": "O at 2.06, 2.09, 2.09, 2.18 and 2.51 Å; nearest metal Zn at 3.03 Å", "from_the_defect_Å": 3.67, "in_the_perfect_film": "O at 2.08, 2.09, 2.10, 2.22 and 2.23 Å; nearest metal Zn at 3.05 Å", "moved_from_there_Å": 0.16, "spin_in_s,_p_and_d": {"r²SCAN": "0.002 0.000 0.000", "LAK": "0.001 0.000 0.000", "HSE06": "0.001 0.000 0.000"}, "isotropic_coupling_MHz": {"r²SCAN": 52.2, "LAK": 36.1, "HSE06": 38.2}, "principal_values_MHz": {"r²SCAN": [51.6, 52.0, 53.1], "LAK": [35.4, 35.9, 37.0], "HSE06": [37.6, 38.0, 39.1]}}], "ESR_pattern's_standard_deviation_mT": {"whole": {"r²SCAN": 58.4, "LAK": 58.8, "HSE06": 60.0}, "without_the_nucleus_that_adds_most": {"r²SCAN": 30.8, "LAK": 29.9, "HSE06": 31.2}}, "run_times": ["r²SCAN single point with spin, and hyperfine couplings, in VASP (167 atoms): 2,483 s on 16 vCPUs (AMD EPYC).", "LAK single point with spin, and hyperfine couplings, in VASP (167 atoms): 1,747 s on 16 vCPUs (AMD EPYC).", "HSE06 single point with spin, and hyperfine couplings, in VASP (167 atoms): 3,282 s on 32 vCPUs (Intel Xeon)."]}